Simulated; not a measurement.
{"formula": "Lu2O2(O2)", "space_group": "C2/m", "property": "point defect", "of": {"defect": "F on O's site", "site": ["O", "4i", 0.1454, 0, 0.8535]}, "method": {"name": "DD-RSH-CAM supercell at one k-point, with the atoms held where r²SCAN left them after a search in PBEsol, and corrected for its size", "program": "VASP 6.6.1, with our DFT code for the band gap and the permittivities, and pydefect 0.10.1 for the correction", "known_error": "Seventeen donors' levels were 0.19 eV from measured ones on average, but the six deeper than 0.1 eV were 0.4 off and the worst 1.7."}, "notes": ["In our tests on nine oxides of Zn, Cd or main-group metals, DD-RSH-CAM's gap was always wider than the measured one, by 0.7 eV on average. So this gap may be too wide, and levels may lie nearer one edge or both than is given.", "The remaining notes are on the crystal's structure and ground state.", "The gap in r²SCAN is typically 20 to 30% too narrow, by our tests."], "caution": "Some of these results are doubtful; see the notes after them.", "values": {"host_band_gap_eV": 7.54, "stable_charges": [1, -1], "transition_levels": [{"charges": "+1/-1", "above_valence_band_eV": 3.12, "below_conduction_band_eV": 4.41}]}, "structure": {"cell": {"a": 6.762, "b": 3.577, "c": 6.035, "beta": 95.77}, "sites": [["Lu", "4i", 0.1795, 0, 0.2278], ["O", "4i", 0.1454, 0, 0.8535], ["O", "4i", 0.4042, 0, 0.5478]], "relaxed_in": "r²SCAN", "starting_structure": "a calculated one from the Alexandria database"}, "ground_state": {"method": "r²SCAN", "program": "our DFT code", "energy_above_hull_meV_per_atom": 25, "magnetic_order": "none"}, "notes_on_the_results": {"notes": ["Charges from +1 to −1 were calculated, in a supercell of 72 atoms whose images lie 9.5 Å apart. There, at one mean-value k-point, away from Γ, VASP relaxed 15 defect structures with PBEsol, and then, with r²SCAN, the best at each charge that the defect held. A relaxation stops, often at its first step in the second functional, once it is predicted to gain under 4 meV more in the first or 8 meV in the second, and that gain is counted. One that runs out of steps may have up to 50 meV left. The size correction (after Kumagai and Oba) uses a static permittivity of 10.1 to 11.4 by axis. Of two sites it is on the one that is lowest at a charge of +1, by 1.20 eV in PBEsol. Its other charges were started only there, and on another site its levels may differ.", "VASP then ran DD-RSH-CAM on three of the defect's structures and on the perfect cell, with the atoms held. Those are the states that were stable in r²SCAN or might become so, and the hybrid hasn't tested any other charge. The valence-band top is the perfect cell's highest level, moved by r²SCAN's step from its k-point to the true top, and the gap of 7.5 eV is DD-RSH-CAM's by our DFT code. DD-RSH-CAM's share of exact exchange falls from 100% at short range to 25% at long range, which is the inverse of the crystal's electronic permittivity, and is half way between at 0.3 Å.", "As the Fermi level rises through the gap, the defect's charge goes from +1 to −1. (+1/−1) lies 3.12 eV above the valence-band top and 4.41 eV below the conduction-band bottom. It takes more than one electron at once (negative U), and there the charge 0 lies 0.54 eV higher.", "Counting from the valence-band top, the study from r²SCAN's energies, in HSE06's gap of 5.9 eV, has (+1/−1) at 1.85 eV. That puts (+1/−1) 4.08 eV below HSE06's conduction-band bottom.", "At a charge of +1, it has 4 Lu at 2.29 to 2.42 Å and 4 O at 2.61 to 2.76 Å, where O had 4 Lu at 2.20 to 2.25 Å and 4 O at 2.67 to 2.80 Å. At a charge of −1, it has 6 Lu at 2.37 to 2.84 Å and 8 O at 2.38 to 2.84 Å, where O had 4 Lu at 2.20 to 2.25 Å and 1 O at 2.67 Å (of which 1 Lu is now 4.51 Å away), and lies 2.2 Å off the site, and one O atom has moved 2.4 Å towards the defect's site.", "At a charge of −1, DD-RSH-CAM leaves a force of 1.3 eV/Å, net of any in the perfect cell, on an atom, so that state might gain up to some tenths of an eV by relaxing.", "At a charge of −1 it has moved so far that it is really an interstitial beside a vacancy. Only the nearest neighbours are listed, so longer bonds may be left out."]}, "run_times": {"this_property": ["Our DFT code, r²SCAN DFPT permittivity and Born charges with their ground state (6 atoms, 128 k-points, further k-points of its own for the field's response): 15 s on 4 vCPUs (AMD EPYC).", "Our DFT code, RPA@r²SCAN dielectric matrix at one q-point with its ground state (6 atoms, 9 k-points, 652 empty bands, 150 eV screening cutoff): 6 s on 4 vCPUs (AMD EPYC).", "Our DFT code, DD-RSH-CAM single point (6 atoms, 81 k-points): 20 s on 16 vCPUs (AMD EPYC).", "Our DFT code, DD-RSH-CAM's screened stand-in single point with band energies, 2 runs (6 atoms, 81 k-points): 13 s (bands at 1 k-point) and 52 s (bands at 8 k-points) on 16 vCPUs.", "Our DFT code, r²SCAN single point (6 atoms, 128 k-points): 6 s on 4 vCPUs (AMD EPYC).", "Our DFT code, HSE06 single point with band energies (6 atoms, 81 k-points, bands at 8 k-points): 38 s on 16 vCPUs (Intel Xeon).", "Our DFT code, r²SCAN single point with band energies (6 atoms, 256 k-points, bands at 4 k-points): 7 s on 4 vCPUs (Intel Xeon Platinum 8488C).", "Our DFT code, r²SCAN DFPT Γ-point phonons, permittivity and Born charges with their ground state (6 atoms, 128 k-points, further k-points of its own for the field's response): 11 s on 16 vCPUs (AMD EPYC).", "pydefect, finite-size charge corrections, 16 runs: 2 to 3 s each on 4 vCPUs, summing to 38 s.", "Its runs, timed or not, include those on the perfect crystal, and the semilocal search for the defect's structures."]}}